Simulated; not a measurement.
{"formula": "MgBeS2", "space_group": "I-42d", "property": "Pockels effect", "method": {"name": "r²SCAN perturbation theory for χ⁽²⁾, the Raman tensors, the Born charges and the vibrations at Γ, in a clamped cell at 0 K and at low optical frequency", "program": "The DFT code for χ⁽²⁾, the Raman tensors and the refractive indices for the vibrations, the Born charges and the clamped permittivity for the crystal's structure, with our own scripts for combining those by Veithen, Gonze and Ghosez's formula", "known_error": "In our tests on ten bulk crystals with gaps over 1.5 eV in r²SCAN, a main entry was typically 16% from the measured one and 0.6 to 1.3 times it, but three or four times off against films of AlN and GaN, and other entries were rougher."}, "notes": ["r is in Voigt's notation, with x, y and z along a, b and c. Symmetry gives the entries that aren't listed, and all change sign in the inverted crystal.", "Each largest value is over all polarisations of the light and directions of the field. The field's sense, which isn't given, is the one that makes r positive, and its parts' signs follow that.", "A field E changes the refractive index n by −n³rE/2.", "The remaining notes are on the crystal's structure and ground state.", "The gap in r²SCAN is typically 20 to 30% too narrow, by our tests."], "structure": {"cell": {"a": 5.361, "c": 10.105}, "sites": [["Mg", "4a", 0, 0, 0], ["Be", "4b", 0, 0, 0.5], ["S", "8d", 0.2986, 0.25, 0.125]], "relaxed_in": "r²SCAN", "starting_structure": "a calculated one from the Alexandria database"}, "values": {"largest_r_pm_per_V": 0.33, "largest_n3r_pm_per_V": 3.03, "largest_n3r_over_the_permittivity_along_the_field_pm_per_V": 0.42, "of_the_largest_r": {"light_polarised": "at θ = 54° from z and φ = 45° from x", "field": "at θ = 56° from z and φ = 45° from x", "electrons_part_pm_per_V": -0.49, "ions_part_pm_per_V": 0.82, "clamped_permittivity_along_the_field": 7.19, "vibrations_that_give_most": [{"frequency_cm-1": 520, "part_pm_per_V": 0.26, "kinetic_energy": "90% on Be"}, {"frequency_cm-1": 352, "part_pm_per_V": 0.18, "kinetic_energy": "59% on Mg and 40% on S"}, {"frequency_cm-1": 477, "part_pm_per_V": 0.17, "kinetic_energy": "77% on Be and 22% on S"}]}, "r_pm_per_V": {"r41": 0.29, "r63": 0.28}, "electrons_parts_pm_per_V": {"r41": -0.43, "r63": -0.43}, "ions_parts_pm_per_V": {"r41": 0.72, "r63": 0.71}, "refractive_indices_for_light_polarised": {"across c": 2.091, "along c": 2.088}}, "ground_state": {"method": "r²SCAN", "program": "dft", "energy_above_hull_meV_per_atom": 63, "magnetic_order": "none"}, "notes_on_the_results": {"notes": ["The electrons' response keeps r²SCAN's own gap, which is about 3.7 eV on its k-mesh, though a mesh can miss the band edges. The cell is clamped, as above its acoustic resonances, so the part that a piezoelectric strain adds is left out.", "The product n³r is largest for about the same light and field as r.", "The ratio of n³r to the clamped permittivity along the field is largest for about the same light and field as r.", "The structure was relaxed with older ones. The vibrations and the Born charges have the older ones too."]}, "run_times": {"this_property": ["r²SCAN DFPT Γ-point phonons, permittivity and Born charges with their ground state (8 atoms, 75 k-points, further k-points of its own for the field's response): 24 s on 4 vCPUs (AMD EPYC).", "r²SCAN DFPT Raman tensors and χ⁽²⁾ with their ground state (8 atoms, 3×3×3 k-mesh, further k-points of its own for the field's response): 17 s on 16 vCPUs (Intel Xeon).", "Together these used 6.2 vCPU-minutes."]}}